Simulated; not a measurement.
{"formula": "Ba2HfZrN4", "space_group": "P4mm", "property": "second-order optical susceptibility", "method": {"name": "r²SCAN perturbation theory to third order, for the electrons at low frequency with the ions held", "program": "The DFT code, with our own scripts for the figures over directions", "known_error": "In our tests on 17 crystals with gaps over 1.5 eV in r²SCAN, a main entry was typically 15% from the one measured with infrared light and at worst 3 times it, in NaNO₂, and small entries were far rougher."}, "notes": ["The response has local fields but no excitons, and keeps r²SCAN's own gap, which is about 1.6 eV on its k-mesh, though a mesh can miss the band edges.", "d is half of χ⁽²⁾, in Voigt's notation with x, y and z along a, b and c. Symmetry, and Kleinman's at low frequency, gives the entries that aren't listed, and all change sign in the inverted crystal.", "A powder's d is Kurtz and Perry's root mean square over orientations, which ignores phase matching. The largest d is a size, without its sign.", "Miller's ratio is the powder's d over the cube of the mean linear susceptibility.", "The values leave out spin–orbit coupling.", "The remaining notes are on the crystal's structure and ground state.", "The gap in r²SCAN is typically 20 to 30% too narrow, by our tests."], "values": {"powder_d_pm_per_V": 4.93, "largest_d_with_pump_and_harmonic_polarised_alike_pm_per_V": 8.9, "light_polarised_for_that_d": "along c", "d_pm_per_V": {"d33": 8.9, "d31": -4.56}, "refractive_indices_for_light_polarised": {"across c": 2.562, "along c": 2.599}, "miller_ratio_pm_per_V": 0.028}, "structure": {"cell": {"a": 4.15, "c": 8.404}, "sites": [["Ba", "1a", 0, 0, 0], ["Ba", "1b", 0.5, 0.5, 0.3034], ["Hf", "1a", 0, 0, 0.5603], ["Zr", "1b", 0.5, 0.5, 0.7336], ["N", "1a", 0, 0, 0.3248], ["N", "1b", 0.5, 0.5, 0.9701], ["N", "2c", 0.5, 0, 0.6427]], "relaxed_in": "r²SCAN", "starting_structure": "a calculated one from the Open Quantum Materials Database"}, "ground_state": {"method": "r²SCAN", "program": "dft", "energy_above_hull_meV_per_atom": 0, "magnetic_order": "none"}, "run_times": {"this_property": ["r²SCAN DFPT Raman tensors and χ⁽²⁾ with their ground state (8 atoms, 108 k-points, 500-point k-mesh for the density and further k-points of its own for the field's response): 4.1 min on 16 vCPUs (Intel Xeon)."]}}